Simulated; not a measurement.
{"formula": "KInP2S7", "space_group": "C2", "property": "refractive index and optical absorption", "method": {"name": "r²SCAN+rVV10 by independent particles, moved to HSE06's gap, without excitons, local fields, phonons or spin–orbit coupling", "program": "dft", "known_error": "In our tests on 54 crystals with direct gaps over 1.2 eV, it missed the refractive index measured below the gap by 3% on average, while Abbe numbers were about a quarter too high, and absorption near the edge was often only half the measured."}, "notes": ["The onsets share the error of HSE06's gap. In our tests on 150 semiconductors to which it gave 1 to 4 eV, HSE06 missed the measured gap by 0.3 eV on average, and was up to about 1 eV too narrow in ionic ones.", "The remaining notes are on the crystal's structure and ground state.", "The gap in r²SCAN+rVV10 is typically 20 to 30% too narrow, by our tests."], "caution": "The crystal's structure or ground state is in some doubt; see the notes after the results.", "structure": {"cell": {"a": 8.742, "b": 9.997, "c": 6.258, "beta": 97.93}, "sites": [["K", "2a", 0, 0, 0], ["In", "2b", 0, 0.4073, 0.5], ["P", "4c", 0.1992, 0.7453, 0.5892], ["S", "2b", 0, 0.8699, 0.5], ["S", "4c", 0.1719, 0.368, 0.1992], ["S", "4c", 0.1457, 0.5831, 0.7572], ["S", "4c", 0.1978, 0.2179, 0.6754]], "relaxed_in": "r²SCAN+rVV10", "starting_structure": "a calculated one from the Alexandria database"}, "values": {"refractive_index_at_long_wavelengths": 2.24, "electronic_permittivity": 5.0, "refractive_index_at_589_nm": 2.34, "refractive_index_at_589_nm_by_polarisation": {"perpendicular to the ab plane": 2.3, "along b": 2.35, "along a": 2.38}, "birefringence_at_long_wavelengths": 0.06, "birefringence_at_589_nm": 0.082, "abbe_number": 15, "onset_of_direct_absorption_at_1_per_μm_eV": 3.35, "onset_above_band_gap_eV": 0.18, "onset_of_direct_absorption_at_10_per_μm_eV": 3.7, "direct_absorption_at_589_nm_per_μm": 0, "efficiency_of_an_ideal_solar_cell_0.5_μm_thick_by_direct_absorption_percent": 2.1}, "measured": ["The measured optical gap is 2.4 ± 0.1 eV, at room temperature, by diffuse reflectance, on a powder, taken here to be of the form with space group C2 (Cropek et al., Crystals, 2022).", "A measured optical gap includes the effect of vibrations, which usually narrow it, by as much as 1 eV in the widest gaps. The exciton's binding lowers it too, and only some calculations include that. It can lie above a calculated one where the gap is indirect or forbidden, or where it is read from a Tauc plot, which depends on the kind of transition that is assumed."], "ground_state": {"method": "r²SCAN+rVV10", "program": "dft", "energy_above_hull_meV_per_atom": 0, "magnetic_order": "none"}, "notes_on_the_results": {"notes": ["Every transition is moved up by 0.71 eV, which makes the least direct gap 3.21 eV, as in HSE06. The band gap in HSE06 is 3.17 eV, and without phonons nothing is absorbed between the two.", "The transition across r²SCAN+rVV10's least direct gap, at Γ, is weak: its Kane energy 2|p|²/m is 0.21 eV, as a mean over polarisations. The first transition at that point whose mean Kane energy is 1 eV or more lies 0.84 eV higher.", "Some polarisation reaches 1 per μm at 3.23 eV, and at 3.40 eV all of them do, a spread of 0.17 eV. The first polarisation lies at 25° from c and the last at 41° from c, 16° apart.", "Up to 10 eV, the mean ε₂, smoothed by 0.1 eV, has peaks of 6.7 at 6.0 eV and 8.0 at 8.5 eV.", "Sunlight (AM1.5G) offers 1.1 mA/cm² above the band gap of 3.17 eV, of which a film 500 nm thick on a mirror, with no reflection at its front, absorbs 0.8. With only the radiative loss of a perfect absorber with that gap, a film's efficiency would be 2.1%.", "The remaining notes are on the crystal's structure and ground state.", "The crystal's relaxation moved far from the starting structure."]}, "run_times": {"this_property": ["HSE06 single point with band energies (11 atoms, 36 k-points, bands at 7 k-points): 14 s on 16 vCPUs (AMD EPYC).", "r²SCAN+rVV10 single point with independent-particle optics (11 atoms, 75 k-points, 87 bands, k·p interpolation between the k-points): 61 s on 4 vCPUs (Intel Xeon).", "r²SCAN+rVV10 single point with independent-particle optics (11 atoms, 75 k-points, 1 k-point for the optics, 23 empty bands): 59 s on 4 vCPUs (Intel Xeon).", "Together these used 12 vCPU-minutes."]}}